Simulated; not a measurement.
{"formula": "ZrMn2Al5", "space_group": "I4/mmm", "property": "relaxed structure and formation energy", "method": {"name": "r²SCAN", "program": "dft", "known_error": "On magnetic metals in our tests, it missed measured formation enthalpies by 0.08 eV per atom and volumes by 2% on average. Its competing phases and elements may have used one too. Put on one zero, their energies agreed within 0.13 meV per atom in nine of ten, but about one magnetic run in fifty ended in another state."}, "notes": ["A learned potential took the relaxation's first steps, and DFT finished it. No distortion of lower symmetry was looked for, except any that an order of spins or orbitals brings, so the crystal may be unstable against one.", "The hull is built from a list of measured and predicted phases of these elements, in the same method. Most of those were relaxed by a learned potential and then loosely by DFT, which in a few left the potential's cell as it was.", "In our tests the cohesive energies of 22 transition metals missed by 0.4 eV per atom on average, and a compound carries its elements' errors in proportion.", "The states at the Fermi level are averaged over about 0.1 eV.", "A label such as Al1 counts that element's sites, in the structure's order.", "The formation energy is relative to ω-Zr (lower in r²SCAN than its usual form), antiferromagnetic δ-Mn (lower in r²SCAN than its usual form) and fcc Al.", "Our list of phases has no other structure of this formula, so none was compared.", "r²SCAN can give a metal moments that are too large, or that the real one lacks, and can choose the wrong order."], "structure": {"cell": {"a": 3.973, "c": 15.551}, "sites": [["Zr", "2a", 0, 0, 0], ["Mn", "4e", 0, 0, 0.2428], ["Al", "2b", 0, 0, 0.5], ["Al", "8g", 0, 0.5, 0.1385]], "relaxed_in": "r²SCAN", "before_relaxation": {"source": "a calculated one from the Open Quantum Materials Database", "space_group": "I4/mmm", "cell": {"a": 3.962, "c": 15.505}, "sites": [["Zr", "2a", 0, 0, 0], ["Mn", "4e", 0, 0, 0.2436], ["Al", "2b", 0, 0, 0.5], ["Al", "8g", 0, 0.5, 0.1412]]}}, "values": {"formation_energy_eV_per_atom": -0.431, "energy_above_hull_meV_per_atom": 0, "cohesive_energy_eV_per_atom": 4.19, "band_gap_eV": 0.0, "states_at_fermi_level_per_eV_per_atom": 0.32, "unenhanced_sommerfeld_coefficient_mJ_per_K2_per_mol_of_atoms": 0.75, "density_g_per_cm3": 4.55, "volume_Å3_per_atom": 15.34, "magnetic_order": "ferromagnetic", "kind_of_order_is_decided_in_this_method": true, "net_moment_μB_per_formula_unit": 5.59, "dimensions_of_bonding": 3, "is_polar": false, "nearest_neighbours_Å": {"Mn–Al": 2.56, "Zr–Al": 2.81}, "neighbours": {"Zr": "12 Al (4 at 2.81 and 8 at 2.93 Å) [cuboctahedron]", "Mn": "8 Al (4 at 2.56 and 4 at 2.71 Å) and 4 Mn at 2.82 Å [cuboctahedron]", "Al1": "4 Zr at 2.81 Å and 8 Al at 2.93 Å [cuboctahedron]", "Al2": "4 Mn (2 at 2.56 and 2 at 2.71 Å), 6 Al (4 at 2.81 and 2 at 2.93 Å) and 2 Zr at 2.93 Å [cuboctahedron]"}, "shortest_distances_of_other_pairs_Å": {"Zr–Mn": 3.78, "Zr–Zr": 3.97}, "lowest_mixture_of_other_formulas": [{"formula": "MnAl", "space_group": "P4/mmm", "share_of_atoms": 0.5, "formation_energy_eV_per_atom": -0.324, "structure_is_from": "the Materials Project"}, {"formula": "ZrAl3", "space_group": "I4/mmm", "share_of_atoms": 0.5, "formation_energy_eV_per_atom": -0.525, "structure_is_from": "the Materials Project"}], "energy_above_that_mixture_meV_per_atom": -6}, "notes_on_the_results": {"notes": ["The relaxed crystal is itself among the listed phases, one built by analogy with a form of ZrNi₂Al₅."]}, "run_times": {"relaxation_and_ground_state": ["The learned potential PET-OMat, first guess at the structure, which DFT may not use (8 atoms): 10 s on 4 vCPUs (AMD EPYC).", "r²SCAN single point, 11 runs: from 6 s (8 atoms, 243 k-points, light settings) to 24 s (8 atoms, 800 k-points, spin-polarised) on 4 vCPUs (AMD EPYC), summing to 2.3 min.", "r²SCAN single point, 8 runs (spin-polarised): from 10 s (16 atoms, 200 k-points, light settings) to 25 s (32 atoms, 128 k-points, light settings) on 16 vCPUs (AMD EPYC), summing to 2.0 min.", "r²SCAN relaxation, 3 runs (spin-polarised): from 10 s (8 atoms, 400 k-points, 6 steps) to 27 s (16 atoms, 392 k-points, 5 steps) on 16 vCPUs (AMD EPYC), summing to 55 s.", "r²SCAN single point (8 atoms, 243 k-points, spin-polarised, light settings): 13 s on 4 vCPUs (AMD EPYC).", "r²SCAN single point with band energies (8 atoms, 784 k-points, bands at 172 k-points, spin-polarised): 13 s on 16 vCPUs (AMD EPYC).", "Together these used 61 vCPU-minutes."]}}